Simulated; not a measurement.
{"formula": "Ca3Au8Bi", "space_group": "R3m", "property": "electric field gradients and quadrupole couplings", "method": {"name": "r²SCAN", "program": "dft", "known_error": "These runs use's own PAW data, which differ from the ground state's."}, "notes": ["Spin–orbit coupling is left out, which can move the gradients at and beside Au and Bi. In our tests it moved some heavy elements' by next to nothing, and Bi's in Bi₂Se₃ by over half."], "caution": "Some of these results are doubtful; see the notes after them.", "values": {"sites": {"Ca1": {"Vzz_1e21_V_per_m2": 0.64, "asymmetry": 0.0, "isotope": "43Ca", "quadrupole_coupling_size_MHz": 0.629, "highest_NQR_line_MHz": 0.135}, "Ca2": {"Vzz_1e21_V_per_m2": -0.65, "asymmetry": 0.0, "isotope": "43Ca", "quadrupole_coupling_size_MHz": 0.646, "highest_NQR_line_MHz": 0.138}, "Ca3": {"Vzz_1e21_V_per_m2": -0.05, "asymmetry": 0.0, "isotope": "43Ca", "quadrupole_coupling_size_MHz": 0.047, "highest_NQR_line_MHz": 0.01}, "Au1": {"Vzz_1e21_V_per_m2": -18.4, "asymmetry": 0.0, "isotope": "197Au", "quadrupole_coupling_size_MHz": 243, "highest_NQR_line_MHz": 121}, "Au2": {"Vzz_1e21_V_per_m2": -28.4, "asymmetry": 0.0, "isotope": "197Au", "quadrupole_coupling_size_MHz": 376, "highest_NQR_line_MHz": 188}, "Au3": {"Vzz_1e21_V_per_m2": -22.5, "asymmetry": 0.23, "isotope": "197Au", "quadrupole_coupling_size_MHz": 297, "highest_NQR_line_MHz": 150}, "Au4": {"Vzz_1e21_V_per_m2": -24.5, "asymmetry": 0.02, "isotope": "197Au", "quadrupole_coupling_size_MHz": 325, "highest_NQR_line_MHz": 162}, "Bi": {"Vzz_1e21_V_per_m2": 3.67, "asymmetry": 0.0, "Vzz_axis": "along c (towards a neighbouring Ca)", "isotope": "209Bi", "quadrupole_coupling_size_MHz": 37.4, "highest_NQR_line_MHz": 6.23}}}, "structure": {"cell": {"a": 5.609, "c": 28.168}, "sites": [["Ca", "3a", 0, 0, 0], ["Ca", "3a", 0, 0, 0.1291], ["Ca", "3a", 0, 0, 0.5135], ["Au", "3a", 0, 0, 0.3194], ["Au", "3a", 0, 0, 0.8184], ["Au", "9b", 0.1648, 0.8352, 0.4051], ["Au", "9b", 0.1687, 0.8313, 0.8989], ["Bi", "3a", 0, 0, 0.6341]], "relaxed_in": "r²SCAN", "starting_structure": "a calculated one from the Alexandria database"}, "ground_state": {"method": "r²SCAN", "program": "dft", "energy_above_hull_meV_per_atom": 70, "magnetic_order": "none"}, "notes_on_the_results": {"notes": ["The gradients are for atoms at rest. Vzz is the tensor's principal value of largest size. A coupling is the size of eQVzz/h, for the isotope's tabulated quadrupole moment Q (Stone, IAEA, INDC(NDS)-0833, 2021, and for Bi arXiv:2503.19488). A site's number counts its element's sites in the structure's order.", "At Bi, a coarser mesh of k-points changes the gradient by 21%.", "By Löwdin's projections in the DFT code, Bi's p orbital along the axis of Vzz holds 1.24 electrons, and the two across it 1.25 each on average. These counts move charge from anions to cations, so they compare only between sites with like neighbours, and to about 0.03 electron. In our tests an imbalance of under 0.2 electron followed the gradient poorly.", "The gradient at Au1, Au2, Au3 and Au4 is less sure than the known error says. Those of linear gold(I) were 11 to 38% too small, and those of square-planar gold(III) up to 1.9 mm/s off, most of all where the measured one is near zero.", "At Ca1, Ca2, Ca3, Au1, Au2, Au3 and Au4, a coarser mesh of k-points may change the gradient by up to a quarter, or by 0.04 × 10²¹ V/m² where it is small."]}, "run_times": {"this_property": ["r²SCAN single point with electric field gradients (12 atoms, 864 k-points): 4.8 min on 4 vCPUs (Intel Xeon).", "r²SCAN single point with electric field gradients on a coarser k-mesh as a check (12 atoms, 392 k-points): 92 s on 4 vCPUs (Intel Xeon).", "r²SCAN single point (12 atoms, 392 k-points): 1.7 min on 4 vCPUs (Intel Xeon).", "Together these used 32 vCPU-minutes."]}}